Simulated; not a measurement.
{"formula": "Zr8Sn", "space_group": "I4/mmm", "property": "surface energy and work function", "of": {"face": "(1 0 1)", "terminations": ["Zr2Sn, with 3 Zr at 1.33 Å beneath it as cut", "3 Zr, with 3 Zr at 1.32 Å beneath it as cut"]}, "method": {"name": "r²SCAN on a slab", "program": "dft", "known_error": "In our r²SCAN tests, work functions were 0.2 eV too low on average and up to 0.7 (37 faces of 16 crystals), and five elements' mean surface energies within 21% of measurement; compounds' are untested."}, "notes": ["The surface stress is rough: in our test on one face of a metal, it went from 0.8 to 1.9 N/m with the mesh and the thickness.", "The cut breaks 30.8 Zr–Zr (3.15 to 3.26 Å) and 9.6 Zr–Sn (3.14 to 3.23 Å) bonds per nm², for the two new faces together.", "The slab's two sides differ, so its energy and stress are their means, and any pair of numbers is in the order of the terminations.", "The slab is bare and stoichiometric. A learned potential (PET-OMat) chose its cut and starting positions, from which r²SCAN relaxed it, with its middle held. A reconstruction may have been missed, and no other thickness was tried.", "The values leave out spin–orbit coupling."], "caution": "Some of these results are doubtful; see the notes after them.", "structure": {"cell": {"a": 9.738, "c": 4.348}, "sites": [["Zr", "8h", 0.3351, 0.3351, 0], ["Zr", "8i", 0.332, 0, 0], ["Sn", "2a", 0, 0, 0]], "relaxed_in": "r²SCAN", "starting_structure": "a calculated one from the Alexandria database", "slab": {"atoms": 27, "thickness_A": 11.9, "surface_cell": {"a": 7.22, "b": 7.22, "gamma": 84.8}}}, "values": {"mean_surface_energy_J_per_m2": 1.75, "work_function_eV": [3.84, 3.43], "mean_tensile_surface_stress_averaged_over_directions_N_per_m": 1.6, "outer_atoms_move_out_from_slab_middle_A": [{"Zr": -0.23, "Sn": -0.07}, {"Zr": -0.19}]}, "ground_state": {"method": "r²SCAN", "program": "dft", "energy_above_hull_meV_per_atom": 33, "magnetic_order": "none"}, "notes_on_the_results": {"notes": ["Another cut of this face gives 1.76 J/m², as the mean of its two sides.", "Another cut of this face, which the learned potential puts about as low or lower, wasn't calculated to the end or failed a check."]}, "run_times": {"this_property": ["The learned potential PET-OMat, first guess at the structure, which DFT may not use (9 atoms): 9 s on 4 vCPUs (AMD EPYC).", "The learned potential PET-OMat, screening and relaxations of candidate slabs, 3 runs (at most 112 atoms): from 50 s (1 face) to 4.6 min (13 faces) on 16 vCPUs (AMD EPYC), summing to 6.8 min.", "r²SCAN relaxation in a fixed cell, 6 runs (cell with vacuum): from 39 s (27 atoms, 36 k-points, 5 steps) to 4.3 min (54 atoms, 16 k-points, 8 steps) on 16 vCPUs, summing to 11 min.", "r²SCAN single point, 11 runs: from 15 s (9 atoms, 1,088 k-points) to 5.0 min (54 atoms, 36 k-points, cell with vacuum) on 16 vCPUs, summing to 21 min.", "Together these used 10 vCPU-hours.", "These runs were for 6 cuts of its faces together."]}}